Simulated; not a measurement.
{"formula": "La2SnI8", "space_group": "C2/m", "property": "spin–orbit splittings at the band edges", "method": {"name": "r²SCAN with spin–orbit coupling", "program": "dft", "known_error": "In our tests on 11 semiconductors with no atom heavier than tellurium, r²SCAN's split-off energies were typically 5% under the measured ones (in Carrier and Wei, arXiv:cond-mat/0403409), while its gaps are usually too narrow, and its spin splittings have had only one test against measurement (Sakano et al., arXiv:1205.3005)."}, "notes": ["The bands, and so the gap, were made self-consistent with spin–orbit coupling, with no atom moved.", "The crystal has an inversion, which with time reversal keeps every level twofold, so no band's spins are split.", "Coordinates of k are in the reciprocal axes of the conventional cell.", "The remaining notes are on the crystal's structure and ground state.", "The gap of a halide in r²SCAN+rVV10 is typically 25 to 35% too narrow, by our tests.", "With spin–orbit coupling a gap in r²SCAN+rVV10 is usually too narrow, so it needn't be nearer the real one than the gap without."], "structure": {"cell": {"a": 23.731, "b": 4.453, "c": 8.511, "beta": 93.34}, "sites": [["La", "4i", 0.3417, 0, 0.6743], ["Sn", "2a", 0, 0, 0], ["I", "4i", 0.1092, 0, 0.5454], ["I", "4i", 0.1343, 0, 0.034], ["I", "4i", 0.2613, 0, 0.312], ["I", "4i", 0.4851, 0, 0.7404]], "relaxed_in": "r²SCAN+rVV10", "starting_structure": "a calculated one from the Alexandria database"}, "values": {"r²SCAN_gap_without_the_coupling_eV": 2.01, "r²SCAN_gap_with_the_coupling_eV": 1.91, "valence_top_at": "zone-boundary point k = (0, 0, 0.5)", "conduction_bottom_at": "Γ", "valence_spin_splitting_meV": 0, "valence_spin_splitting_coefficient_α_eV_Å": 0, "conduction_spin_splitting_meV": 0, "conduction_spin_splitting_coefficient_α_eV_Å": 0}, "ground_state": {"method": "r²SCAN+rVV10", "program": "dft", "energy_above_hull_meV_per_atom": 25, "magnetic_order": "none"}, "notes_on_the_results": {"notes": ["Without the coupling, neither edge is a threefold level that lies clear of the other bands, so no split-off energy is given."]}, "run_times": {"this_property": ["r²SCAN single point, 2 runs (11 atoms): 13 s (25 k-points) and 30 s (135 k-points) on 4 vCPUs (Intel Xeon 6975P-C).", "r²SCAN single point with band energies, 2 runs (11 atoms, 25 k-points): 25 s (bands at 38 k-points) and 1.8 min (bands at 75 k-points) on 4 vCPUs.", "r²SCAN+SOC single point with band energies (11 atoms, 25 k-points, with a search for the band edges over many further k-points): 25 s on 16 vCPUs (Intel Xeon).", "Together these used 18 vCPU-minutes."]}}